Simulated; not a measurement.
{"formula": "K3AlP2", "space_group": "P-1", "property": "relaxed structure and formation energy", "method": {"name": "r²SCAN+rVV10", "program": "dft"}, "notes": ["A learned potential took the relaxation's first steps, and DFT finished it. No distortion of lower symmetry was looked for, except any that an order of spins or orbitals brings, so the crystal may be unstable against one.", "The hull is built from a list of measured and predicted phases of these elements, in the same method. Most of those were relaxed by a learned potential and then loosely by DFT, which in a few left the potential's cell as it was.", "A label such as K1 counts that element's sites, in the structure's order.", "The formation energy is relative to bcc K, fcc Al and black P (measured enthalpies usually start from red P or else from white P, which lies higher)."], "caution": "Some of these results are doubtful; see the notes after them.", "structure": {"cell": {"a": 8.789, "b": 11.744, "c": 15.141, "alpha": 72.58, "beta": 73.25, "gamma": 71.86}, "sites": [["K", "2i", 0.0134, 0.3792, 0.0851], ["K", "2i", 0.0092, 0.425, 0.6597], ["K", "2i", 0.0367, 0.0813, 0.2432], ["K", "2i", 0.1552, 0.0842, 0.807], ["K", "2i", 0.1785, 0.9197, 0.4719], ["K", "2i", 0.2809, 0.2485, 0.8818], ["K", "2i", 0.31, 0.7624, 0.1821], ["K", "2i", 0.3222, 0.398, 0.194], ["K", "2i", 0.326, 0.6217, 0.482], ["K", "2i", 0.3371, 0.573, 0.7448], ["K", "2i", 0.4642, 0.9004, 0.6504], ["K", "2i", 0.4796, 0.1075, 0.0874], ["Al", "2i", 0.0927, 0.8574, 0.9912], ["Al", "2i", 0.1399, 0.2669, 0.4462], ["Al", "2i", 0.3434, 0.6114, 0.9904], ["Al", "2i", 0.3491, 0.2213, 0.5748], ["P", "2i", 0.0126, 0.7072, 0.6568], ["P", "2i", 0.0911, 0.6615, 0.1056], ["P", "2i", 0.1363, 0.1286, 0.5918], ["P", "2i", 0.1722, 0.0128, 0.0377], ["P", "2i", 0.2805, 0.7803, 0.8576], ["P", "2i", 0.3422, 0.3688, 0.4307], ["P", "2i", 0.406, 0.4092, 0.9604], ["P", "2i", 0.4954, 0.828, 0.318]], "relaxed_in": "r²SCAN+rVV10", "before_relaxation": {"source": "a measured one from the Crystallography Open Database", "space_group": "P-1", "cell": {"a": 8.871, "b": 11.879, "c": 15.28, "alpha": 72.47, "beta": 73.35, "gamma": 71.62}, "sites": [["K", "2i", 0.0094, 0.3758, 0.0846], ["K", "2i", 0.0141, 0.4261, 0.6626], ["K", "2i", 0.0361, 0.0789, 0.2455], ["K", "2i", 0.1548, 0.0853, 0.8066], ["K", "2i", 0.1808, 0.9164, 0.4757], ["K", "2i", 0.276, 0.2533, 0.8819], ["K", "2i", 0.3122, 0.7622, 0.1818], ["K", "2i", 0.3203, 0.3981, 0.1923], ["K", "2i", 0.3201, 0.6209, 0.4772], ["K", "2i", 0.3399, 0.5779, 0.7427], ["K", "2i", 0.47, 0.9025, 0.6524], ["K", "2i", 0.48, 0.1077, 0.0842], ["Al", "2i", 0.0945, 0.8592, 0.9908], ["Al", "2i", 0.1414, 0.2664, 0.445], ["Al", "2i", 0.345, 0.6129, 0.9905], ["Al", "2i", 0.3478, 0.2234, 0.5743], ["P", "2i", 0.0104, 0.7085, 0.6574], ["P", "2i", 0.0955, 0.6642, 0.1042], ["P", "2i", 0.1385, 0.1315, 0.5904], ["P", "2i", 0.1693, 0.0144, 0.0382], ["P", "2i", 0.2844, 0.7824, 0.8587], ["P", "2i", 0.3411, 0.3659, 0.4302], ["P", "2i", 0.4041, 0.4128, 0.9592], ["P", "2i", 0.499, 0.8219, 0.319]]}}, "values": {"formation_energy_eV_per_atom": -0.635, "energy_above_hull_meV_per_atom": 0, "cohesive_energy_eV_per_atom": 2.9, "band_gap_eV": 1.03, "gap_is_direct": true, "least_direct_gap_eV": 1.03, "density_g_per_cm3": 1.98, "volume_Å3_per_atom": 28.83, "magnetic_order": "none", "dimensions_of_bonding": 3, "is_polar": false, "nearest_neighbours_Å": {"Al–P": 2.23, "K–P": 3.07, "K–K": 3.1}, "neighbours": {"K1": "5 K at 3.21 to 3.71 Å, 6 P at 3.42 to 3.87 Å and 2 Al at 3.60 and 3.75 Å [1 more P at 4.30 Å]", "K2": "5 P at 3.31 to 3.92 Å, 3 Al (1 at 3.39, 1 at 3.49 and 1 at 3.92 Å) and 4 K at 3.60 to 4.04 Å [1 more P at 4.48 Å]", "K3": "4 P at 3.14 to 3.33 Å and 3 K (1 at 3.30, 1 at 3.58 and 1 at 3.77 Å) [KP₄, with angles of 78 to 142°]", "K4": "6 K at 3.10 to 3.97 Å, 6 P at 3.19 to 3.47 Å and 3 Al (1 at 3.28, 1 at 3.32 and 1 at 3.57 Å)", "K5": "6 K (2 at 3.14 to 3.31 and 4 at 3.77 to 4.18 Å), 4 P at 3.20 to 3.45 Å and 3 Al (1 at 3.79, 1 at 3.89 and 1 at 3.90 Å)", "K6": "4 P at 3.07 to 3.31 Å, 4 K (1 at 3.10, 1 at 3.42 and 2 at 3.71 Å) and 1 Al at 3.67 Å", "K7": "4 P at 3.16 to 3.36 Å, 5 K (1 at 3.42 and 4 at 3.90 to 4.01 Å) and 2 Al at 3.63 and 3.73 Å", "K8": "6 P at 3.27 to 3.64 Å, 2 Al at 3.34 and 3.42 Å and 3 K (1 at 3.52, 1 at 3.60 and 1 at 3.65 Å)", "K9": "4 P at 3.24 to 3.57 Å and 2 K at 3.31 and 3.52 Å [KP₄, with angles of 75 to 120°]", "K10": "4 P at 3.22 to 3.37 Å and 2 K at 3.41 and 3.52 Å [KP₄, with angles of 76 to 135°]", "K11": "4 P at 3.21 to 3.50 Å, 3 Al (1 at 3.50, 1 at 3.55 and 1 at 3.82 Å) and 7 K at 3.66 to 4.19 Å", "K12": "4 P at 3.21 to 3.56 Å, 2 K at 3.71 and 3.77 Å and 2 Al at 3.72 and 3.81 Å [1 more P at 4.01 Å]", "Al1": "4 P (1 at 2.42, 2 at 2.43 and 1 at 2.48 Å), 2 Al at 3.04 and 3.29 Å and 2 K at 3.28 and 3.32 Å [AlP₄ tetrahedron, angles 96 to 117°]", "Al2": "3 P (1 at 2.23, 1 at 2.31 and 1 at 2.36 Å) [AlP₃ trigonal plane]", "Al3": "4 P (3 at 2.42 and 1 at 2.44 Å), 2 Al at 3.04 and 3.17 Å and 3 K (1 at 3.34, 1 at 3.42 and 1 at 3.60 Å) [AlP₄ tetrahedron, angles 99 to 116°]", "Al4": "3 P (1 at 2.25, 1 at 2.35 and 1 at 2.36 Å), 1 Al at 2.88 Å and 4 K at 3.39 to 3.63 Å [AlP₃ trigonal plane]", "P1": "1 Al at 2.23 Å and 7 K at 3.14 to 3.69 Å", "P2, P4 and P5": "2 Al at 2.42 to 2.48 Å (78 to 84° apart) and 7 K at 3.07 to 3.70 Å", "P3": "2 Al at 2.31 and 2.36 Å (76° apart) and 6 K at 3.19 to 3.67 Å", "P6": "2 Al at 2.35 and 2.36 Å (75° apart) and 7 K at 3.24 to 3.92 Å", "P7": "2 Al at 2.42 and 2.44 Å (81° apart) and 8 K at 3.09 to 3.87 Å", "P8": "1 Al at 2.25 Å and 6 K at 3.20 to 3.50 Å"}, "lowest_mixture_of_other_formulas": [{"formula": "K6AlP3", "space_group": "P2_1/m", "share_of_atoms": 0.556, "formation_energy_eV_per_atom": -0.549, "structure_is_by_analogy": true}, {"formula": "K3Al2P3", "space_group": "P2_1/m", "share_of_atoms": 0.444, "formation_energy_eV_per_atom": -0.734, "structure_is_by_analogy": true}], "energy_above_that_mixture_meV_per_atom": -4}, "measured": ["Measured at an unlisted temperature: a = 8.871 Å, b = 11.879 Å, c = 15.280 Å, α = 72.47°, β = 73.35° and γ = 71.62° (Zeitschrift für Kristallographie 193, 301, 1990; COD 8104371). The relaxed volume is 2.8% smaller. In the measured cell, the relaxed fractional coordinates put every atom within 0.11 Å of its measured place.", "Measured: volume 29.67 Å³/atom (diffraction)."], "notes_on_the_results": {"notes": ["Through their 4 P, Al1 and Al3 each share edges with 2 Al. Through their 3 P, Al2 and Al4 each share an edge with 1 Al. That count leaves out K.", "An estimate puts this formula's other structure higher. It rests on a stored DFT result in the DFT code's r²SCAN, shifted by a fit to the scale of the DFT code's r²SCAN+rVV10. Only the shift depends on a structure that a learned potential relaxed. The nearest is in space group Ibam, and is estimated to lie about 5 meV per atom higher.", "The relaxed crystal is itself among the listed phases, one from the Materials Project, and the Materials Project or the COD lists a sample in its space group.", "No moments survive from a start with parallel spins.", "The band gap is direct, at Γ.", "At its size, the gap in r²SCAN+rVV10 is typically 20 to 40% too narrow, by our tests, and can be under half the real one."], "on_the_method": {"known_error": "On compounds with a large volume per atom in our tests, it missed measured formation enthalpies by 0.06 eV per atom and volumes by 1.7% on average. Its competing phases and elements may have used any of our builds. Put on one zero, their energies agreed within 0.13 meV per atom in nine of ten, but about one magnetic run in fifty ended in another state."}}, "run_times": {"relaxation_and_ground_state": ["The learned potential PET-MAD, first guess at the structure, which DFT may not use (48 atoms): 13 s on 4 vCPUs (Intel Xeon).", "r²SCAN+rVV10 single point, 2 runs (48 atoms): 22 s (8 k-points, spin-polarised) and 29 s (32 k-points) on 16 vCPUs (AMD EPYC).", "r²SCAN+rVV10 relaxation (48 atoms, 18 k-points, 6 steps): 58 s on 16 vCPUs (AMD EPYC).", "r²SCAN+rVV10 single point with band energies, 2 runs (48 atoms, 8 k-points): 16 s (bands at 7 k-points) and 38 s (bands at 40 k-points) on 16 vCPUs (AMD EPYC).", "Together these used 44 vCPU-minutes."]}}